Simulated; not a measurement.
{"step": "Al(C2H5)3* → Al(C2H5)2* + C2H5*", "covered_by": "acac*, 2 in the cell, or 1.1 a nm²", "abbreviations": {"acac": "acetylacetonate, C5H7O2"}, "face": "θ-CuAl₂(001)", "about": "Part of a network of reactions for the thermal atomic layer deposition of CuAl2 on itself. The slab was cut from the crystal at rev-vdW-DF2's lattice (a = 6.044, c = 4.870 Å), and is 7.1 Å thick, with its lowest 55% of atoms held and Al outermost. In rev-vdW-DF2 it had the lowest surface energy of 29 endings of 9 low-index faces that aren't polar, each in its smallest cell, at chemical potentials midway between those of the film's equilibria with its two neighbouring solids. In rev-vdW-DF2's tests of this slab with Cl, CO and an adatom, a finer k-mesh than the energies' moved an energy of adsorption by up to 0.07 eV (5.8%), a wider cell (where the site was the same) by 0.02 eV (1.8%), and more held layers by 0.10 eV (8.0%), where the percentages are of those energies' mean size. The film is taken to be this form of the crystal, though it may grow in another, or be amorphous.", "method": "Plane-wave PAW DFT in our DFT code. rev-vdW-DF2 made the structures and vibrations, from starts that learned potentials proposed, and r²SCAN+rVV10, optB88-vdW and RPBE are single points on those structures. optB88-vdW is close kin to rev-vdW-DF2, so their agreement shows little. RPBE has no dispersion, so it binds large fragments too weakly, to the slab and to each other. A star marks what is adsorbed. Energies are electronic, with no zero-point energy unless they say so. PET-MAD ran with D3 dispersion. The slab is Al80Cu30, with its lowest 60 atoms held, in a cell of 1.83 nm² by 25 Å, with a dipole correction. Its k-mesh is 2×2 shifted for structures and 3×3 for energies, which are extrapolated from a Gaussian smearing of 0.2 eV. Each energy had a search for lower electronic states. rev-vdW-DF2's also tested for a magnet, and the other methods have spin only where it found one. In a bond or a structure the slab's atoms are marked (s) and the layer's (l), and z is from the slab's highest atom under the layer alone. Atoms count as bonded within 1.22 times the sum of their covalent radii plus 0.1 Å, and hollows of different stacking aren't told apart. Wavenumbers are with the slab held still, so by the reduced mass the stretch of a bond to one of its atoms is too low, by up to about half where that atom is much the lighter. The layer is held still too, so the stretch of a heavy atom's bond to one of its light atoms can be several times too low. The layer's copies are spectators, and whatever the equation names is added to them. Every structure has that same count, which stay whole on the slab but are arranged anew, and its energy is taken against the layer alone, as its own search arranged it, which needn't be the lowest way. What is added can squeeze the spectators into the rest of a small cell, which can cost more than on a wide face at this coverage. Only a metal atom that is added, bare or in a complex, may bond to spectators, and not if one of its ligands is their like. Any other bond to one counts as another species, and so as another step. Whether such a layer would form, or last at a process's temperature, isn't tested here. Each reactant and product is at its lowest found, in a cell of its own with the whole layer. But Al(C2H5)3* was sought by landing the free molecule, so a lower form may lie behind a barrier. A path may pass through such a form, and the values still count from the given one.", "the_layer_alone_in_rev-vdW-DF2": {"copies_by_their_bonds": {"C to 1 Al; O to 1 Al; O to 2 Al": 1, "C to 1 Al; O to 2 Al (×2)": 1}}, "search": "The learned potential PET-MAD began 18 scans and 40 guesses with the bonds half made, tried tops in 64 further arrangements of the spectators, and refined the lowest. DFT tried 2 of its lowest paths, and a lower one may exist. Moves between sites, of the spectators too, are taken to be faster than the step.", "known_errors": ["Against 15 barriers of small molecules on Ru, Rh, Ir and NiAl, derived from measurements (three are those of functionals that match molecular beams, one of them RPBE), the mean absolute error was 0.41 eV (46% of the mean size) in rev-vdW-DF2, 0.50 (55%) in r²SCAN+rVV10, 0.35 (39%) in optB88-vdW and 0.16 (18%) in RPBE. On average rev-vdW-DF2 put the 7 from the gas 0.56 eV (77%) too low, the 5 splittings on the surface 0.29 eV (31%) too low and the 3 recombinations 0.28 eV (22%) too high. In rev-vdW-DF2, 29 differences between them of over 0.2 eV (0.87 on average) were 58% off, and 86% had the right sign. So rev-vdW-DF2 missed our pass mark (0.2 eV and 25%, with differences under 50% off and 85% right in sign). RPBE met it. Trends between faces are barely tested. No measured case had a halogen, a precursor or a large ligand, or was on Mo or a silicide.", "In all 26 whole reactions that were checked against tabulated enthalpies (of metal halides, carbonyls and RuO₄), all four methods put the way from the gaseous precursor to the film too far uphill, by a mean 1.6 to 1.9 eV a molecule (47% to 57% of the mean size). Their spread doesn't show this error, and how it's shared among the steps is unknown.", "That check is of clean faces. Among spectators only two values were checked, water's binding among O on Ru and CO's barrier to burning among O on Rh (with 0.44 of a layer, against the measured 0.5), and the mean absolute error was 0.18 eV (20% of the mean size) in rev-vdW-DF2, 0.33 (37%) in r²SCAN+rVV10, 0.18 (21%) in optB88-vdW and 0.27 (30%) in RPBE. These are too few for a pass.", "A lower arrangement may exist. A fragment that is no step's reactant has seldom had such a start.", "Of 161 random states and tops on covered faces, a search twice as long from another seed found one lower by over 0.1 eV for 29 (18%), by 1.12 eV at most, and only a higher one for 25. It found one for 1 of the 2 that had none.", "In 14 random cases with no spin in the narrower cells, VASP's r²SCAN+rVV10 gave the saddles' heights over their two ends within 0.008 eV of this program's on average (1.0% of their mean size), and 0.04 eV at worst."], "outcome": "The top is a saddle that was converged on DFT's forces, with a negative curvature along its mode. DFT relaxations from its two sides gave the structures before and after it. Those could stop at 0.05 eV/Å, so either may be a shelf and no true minimum.", "top_above_the_reactants_eV": {"covered": {"rev-vdW-DF2": 0.28, "r²SCAN+rVV10": 0.36, "optB88-vdW": 0.28, "RPBE": 0.27, "range": "0.09 eV, 30% of their mean size (0.08 eV without RPBE)"}, "clean": {"rev-vdW-DF2": 0.15, "r²SCAN+rVV10": 0.05, "optB88-vdW": 0.23, "RPBE": 0.27}}, "top_above_the_free_molecule_eV": {"covered": {"rev-vdW-DF2": -1.15, "r²SCAN+rVV10": -1.22, "optB88-vdW": -1.3, "RPBE": 0.25, "range": "1.55 eV, 158% of their mean size (0.15 eV without RPBE)", "signs": "differ, but only by RPBE's"}, "clean": {"rev-vdW-DF2": -1.08, "r²SCAN+rVV10": -1.29, "optB88-vdW": -1.07, "RPBE": 0.25}}, "rise_of_the_top_from_the_clean_face_eV": {"rev-vdW-DF2": -0.07, "r²SCAN+rVV10": 0.07, "optB88-vdW": -0.24, "RPBE": 0.0, "range": "0.31 eV, of values near zero (0.31 eV without RPBE)", "signs": "differ"}, "entrance": "PET-MAD pressed the molecule through the layer onto the slab and lifted it off in several ways, and DFT relaxed only the highest point of the lowest one or two, with the height of its centre held and springs that keep its bonds from stretching far, which can raise it. A point whose layer then moved by over 0.8 Å is passed over, so the easiest way in may be lower. It lay 5.3 Å from the slab, and at -0.09 eV against the free molecule in rev-vdW-DF2. So no clear barrier over the gas was seen, but the potential may hide one further in. The layer moved by up to 0.8 Å in that relaxation, so a point further in may lie higher.", "rates": {"about": "By transition-state theory, at kT/h over the highest in free energy of the top and the two sides, with no tunnelling, diffusion or count of equivalent paths. Where two fragments meet, a constant is per site, and is to be multiplied by both coverages. The adsorbate's atoms vibrate harmonically on a rigid slab, with imaginary modes and those under 50 cm⁻¹ raised to that, which understates the entropy of what is loosely bound. They leave out the layer's own vibrations and the entropy of its arrangements. The products apart have no energy here, so no rise to them is counted.", "°C": [200, 300, 400], "forward": {"rev-vdW-DF2_zero_point_change_to_the_top_eV": -0.01, "rev-vdW-DF2_prefactor_over_the_top_at_300_°C_per_s": "8.0e+12", "log10_rate_constant_per_s": {"rev-vdW-DF2": [9.9, 10.5, 10.9], "r²SCAN+rVV10": [9.2, 9.8, 10.3], "optB88-vdW": [10.0, 10.5, 10.9], "RPBE": [10.1, 10.6, 11.0], "range": [0.9, 0.8, 0.7], "range_without_RPBE": [0.8, 0.7, 0.6]}}, "from_the_gas": {"about": "Of an ideal gas that is trapped at every collision, and then either leaves or takes this step, on 15 sites a nm². It assumes a free way to where the path begins, which may be a ready hole in the layer, so the real chance may be orders of magnitude lower.", "collisions_per_site_and_s_at_10_Pa": [7600.0, 6900.0, 6300.0], "log10_chance_per_collision_if_the_way_in_is_free": {"rev-vdW-DF2": [0.0, 0.0, 0.0], "r²SCAN+rVV10": [0.0, 0.0, 0.0], "optB88-vdW": [0.0, 0.0, 0.0], "RPBE": [-9.0, -8.4, -7.9], "range": [9.0, 8.4, 7.9], "range_without_RPBE": [0.0, 0.0, 0.0]}}}, "in_rev-vdW-DF2": {"apart": {"Al(C2H5)3*": "Al to 2 Al; C to 1 Al"}, "along_the_path": {"before": {"eV_against_the_top_on_the_structures_mesh": -0.15, "parting_Al1–C2_Å": 2.17, "bonded": "Al to 3 Al; C to 1 Al"}, "top": {"eV_against_the_top_on_the_structures_mesh": 0.0, "parting_Al1–C2_Å": 2.87, "bonded": "Al to 2 Al; C to 1 Al"}, "after": {"eV_against_the_top_on_the_structures_mesh": -0.15, "parting_Al1–C2_Å": 3.69, "bonded": "Al to 3 Al; C to 1 Al"}}, "at_the_top": {"bonds_to_the_slab_Å": {"Al1–Al(s)": [2.73, 2.76], "C2–Al(s)": [2.04]}, "own_bonds_Å": {"C2–C5": 1.53, "Al1–C9": 1.99, "C9–C12": 1.54, "Al1–C16": 2.01, "C16–C19": 1.53}, "bader_charge_e": -0.68, "bader_charges_e": {"Al1": 1.48, "C2": -0.62, "C5": 0.03, "C9": -0.65, "C12": 0.02, "C16": -0.64, "C19": 0.03}, "work_function_eV": {"the_layer_alone": 3.69, "with_it": 3.73}, "wavenumbers_cm-1": "51i 40 58 64 79 80 85 103 115 129 163 177 180 209 211 219 244 288 413 508 550 561 598 643 846 884 908 924 931 941 973 981 988 1151 1156 1161 1171 1208 1214 1351 1356 1362 1386 1397 1399 1432 1439 1440 1444 1446 1452 2817 2883 2893 2900 2905 2907 2919 2938 2954 2956 2972 2974 2977 2992 3008", "to_the_nearest_spectators_Å": ["H8–H(l) 2.23", "H10–O(l) 2.55"], "structure_Å": "Al1 0.00 0.00 1.78; C2 -2.68 1.02 1.99; H3 -3.04 2.05 2.19; H4 -1.67 1.08 2.47; C5 -3.54 0.00 2.74; H6 -3.25 -1.04 2.51; H7 -3.49 0.13 3.83; H8 -4.59 0.12 2.44; C9 -0.39 -1.63 2.86; H10 -1.04 -2.34 2.33; H11 -0.98 -1.26 3.72; C12 0.88 -2.33 3.36; H13 1.49 -2.72 2.53; H14 0.64 -3.19 4.01; H15 1.53 -1.66 3.94; C16 0.87 1.50 2.79; H17 0.55 2.48 2.39; H18 0.41 1.42 3.79; C19 2.40 1.46 2.90; H20 2.76 0.50 3.31; H21 2.79 2.26 3.55; H22 2.87 1.58 1.91; Al(s) -0.70 -1.12 -0.61; Al(s) 0.11 1.49 -0.54; Al(s) -2.90 0.94 -0.04; H(l) -6.72 -0.22 1.89; O(l) -1.61 -4.20 0.67"}}, "notes": ["Some of the clean face's values are from a cell of another width."], "doubts": ["Some of these results are doubtful; see the notes after them."], "notes_on_the_results": {"doubts": ["Al(C2H5)3*, with the layer, moves an atom of the slab by about 0.76 Å, so it doesn't simply lie on the face as that was cut.", "On PET-MAD 8 of 56 starts of Al(C2H5)3* broke up, so it may split where it reaches the slab, as most of those starts put it in a ready hole in the layer. Its state is only the lowest that stayed whole."]}, "run_times": ["a search for a fragment's layers with the learned potential PET-MAD (250 atoms): 6,349 s on 16 vCPUs (AMD EPYC).", "anneals by molecular dynamics, and relaxations with a learned potential, and not DFT (138 atoms): 85 s on one shared H100.", "relaxations with a learned potential, and not DFT (138 atoms): 3 s on one shared H100.", "rev-vdW-DF2 relaxation of a slab in our DFT code, 5 runs (138 atoms): 132 to 408 s each on 16 vCPUs (AMD EPYC, Intel Xeon).", "rev-vdW-DF2 single point on a slab in our DFT code, with a search for lower electronic states, 4 runs (138 to 160 atoms): 54 to 1,254 s each on 16 vCPUs (AMD EPYC, Intel Xeon).", "a search for a fragment's poses with the learned potential PET-MAD (132 atoms): 2,181 s on 16 vCPUs (AMD EPYC).", "a search for a step's saddles with the learned potential PET-MAD, 2 runs (132 to 160 atoms): 1,616 to 3,986 s each on 16 vCPUs (AMD EPYC, Intel Xeon).", "a search for a fragment's poses among spectators with the learned potential PET-MAD (160 atoms): 1,900 s on 16 vCPUs (AMD EPYC).", "rev-vdW-DF2 search for a saddle and its ends in our DFT code, with the learned potential PET-MAD choosing the steps (160 atoms): 1,296 s on 16 vCPUs (Intel Xeon).", "r²SCAN+rVV10 single point on a slab in our DFT code, with a search for lower electronic states, 2 runs (138 to 160 atoms): 315 to 498 s each on 16 vCPUs (Intel Xeon).", "optB88-vdW single point on a slab in our DFT code, with a search for lower electronic states, 2 runs (138 to 160 atoms): 137 to 281 s each on 16 vCPUs (Intel Xeon).", "RPBE single point on a slab in our DFT code, with a search for lower electronic states, 2 runs (138 to 160 atoms): 80 to 249 s each on 16 vCPUs (AMD EPYC, Intel Xeon).", "rev-vdW-DF2 force constants of an adsorbate by finite differences in our DFT code, 4 runs (160 atoms): 545 to 1,964 s each on 16 vCPUs (AMD EPYC, Intel Xeon)."]}